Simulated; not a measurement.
{"material": "amorphous C₆₅Si₃₅ at 2.079 g/cm³", "family": "covalent amorphous films", "design": {"base": "C", "second": "Si", "second_percent": 35, "third": null, "third_percent": 0, "fourth": null, "fourth_percent": 0, "packing": 76}, "nominal_atomic_percent": {"C": 65.0, "Si": 35.0}, "method": "One cell of this glass, which learned potentials quenched from the melt and DFT then relaxed. One cell's values scatter about the glass's. Springs hindered gas molecules from forming while it was hot, and where there is Si they also hinder any O from bonding to C or H. The density is an input. So fast a quench leaves far more dangling bonds than a real film has, and the composition may really crystallise or unmix. VASP then calculated the cells in r²SCAN+rVV10 at one k-point, without spin. A cell counts as relaxed if no force is over 0.15 eV/Å. A learned potential proposes how the ions follow a strain or a field, and directions in which it slides are pinned. That can leave one cell's modulus a fifth too high. The moduli are Voigt's averages, an upper bound. Neighbours are counted within 0.4 Å of the sum of their covalent radii but not across four-membered rings, and their means are over the atoms other than hydrogen. The mean bond length averages each kind of bond's median, and leaves out bonds to hydrogen. The formation energy is from the elements' crystals and molecules, whose runs had their own cutoff and k-meshes, with no correction. The electrons' responses are plain r²SCAN's. The spectrum is of independent electrons on a finer mesh, with the empty bands raised by HSE06's shift. The index is at 633 nm, from ε∞ in a finite field, with that spectrum's dispersion. A defect's absorption can pull a cell's index below √ε∞.", "check_against_measurements": {"summary": "Against measurements on deposited films, at their measured densities, this method's mean error, and its root-mean-square error in a change, were: Young's modulus 15% high and 31% (9 cases, and 4 with no value); index 31% high and 76% (10 cases, and 7 with no value); dielectric constant κ 4% low and 23% (13 cases, and 1 with no value). Over amorphous materials of all sorts, they were 1% high and 2% for 50 bond lengths, and 1% high and 13% for 53 coordination numbers. The index did no better than predicting no change. No formation energy or thermal conductivity was compared.", "properties": {"Young's modulus": {"bar": "missed, with an error in a change of 31%, against a bar of 22% and 143% for predicting no change", "least_change_taken_as_resolved": "37%"}, "dielectric constant κ": {"bar": "missed, with an error in a change of 23%, against a bar of 15% and 40% for predicting no change", "least_change_taken_as_resolved": "27%"}, "mean bond length": {"bar": "missed, with an error in a change of 2.7% among films, against a bar of 2% and 22% for predicting no change", "least_change_taken_as_resolved": "4%"}, "mean coordination number": {"bar": "missed, with an error in a change of 13% (15% among films), against a bar of 10% and 69% for predicting no change", "least_change_taken_as_resolved": "17%"}}, "failed": {"refractive index": "an error in a change of 76%, against a bar of 3.5% and 18% for predicting no change"}}, "atoms_in_the_cell": {"C": 65, "Si": 35}, "density_g_per_cm3": 2.079, "youngs_modulus_gpa": 158.36, "mean_coordination": 3.42, "mean_bond_length_angstrom": 1.803, "formation_energy_ev_per_atom": 0.471, "pressure_gpa": -3.94, "bulk_modulus_gpa": 96.726, "shear_modulus_gpa": 64.524, "hse06_gap_between_levels_at_gamma_ev": 0.301, "failures": ["It gave no response to a field. Its ε∞ was very uneven or far too large, as a level in the gap can make it, and is left out."], "structure_from_the_learned_potential": {"cubic_cell_side_angstrom": 11.21, "positions_angstrom": {"C": [[4.734, 1.199, 4.325], [3.687, 9.138, 10.996], [7.055, 3.431, 5.542], [9.137, 4.98, 11.051], [7.709, 8.72, 8.928], [3.899, 2.751, 10.05], [5.662, 3.429, 8.392], [1.332, 9.788, 3.288], [0.821, 8.965, 5.527], [9.126, 6.04, 9.855], [1.105, 0.971, 2.737], [3.3, 1.655, 10.87], [5.771, 0.409, 4.497], [0.729, 3.291, 7.767], [8.473, 4.016, 8.525], [3.016, 6.771, 10.848], [3.426, 4.093, 10.021], [4.17, 5.126, 9.34], [8.339, 6.449, 4.32], [0.47, 10.265, 5.991], [7.803, 9.509, 5.362], [8.435, 3.649, 2.928], [4.731, 8.889, 10.054], [6.04, 7.225, 2.857], [2.113, 4.479, 10.602], [0.994, 6.115, 0.917], [5.121, 2.474, 9.325], [0.947, 11.118, 3.678], [2.506, 6.853, 6.77], [1.88, 0.758, 1.535], [5.97, 4.514, 5.108], [1.96, 9.541, 2.025], [5.725, 1.198, 9.396], [6.644, 6.859, 6.711], [8.847, 1.228, 9.83], [8.721, 9.877, 6.297], [4.004, 6.501, 9.808], [2.923, 8.052, 0.273], [0.115, 2.44, 8.651], [6.891, 9.968, 9.134], [5.623, 10.002, 9.738], [3.933, 2.217, 4.199], [3.894, 0.352, 10.751], [11.053, 3.153, 9.936], [10.394, 1.071, 5.138], [2.046, 5.805, 11.2], [11.083, 3.474, 1.697], [3.613, 6.373, 6.513], [10.577, 2.617, 4.892], [1.059, 8.729, 4.187], [0.305, 0.075, 4.991], [9.171, 5.557, 5.329], [2.401, 10.648, 1.267], [10.943, 8.253, 8.119], [6.102, 8.262, 3.739], [5.058, 0.133, 9.977], [8.648, 5.38, 8.578], [3.321, 10.452, 0.204], [7.436, 4.442, 2.431], [7.716, 1.29, 7.049], [5.116, 4.712, 8.302], [2.095, 8.23, 1.426], [1.243, 7.164, 1.813], [4.867, 7.601, 9.436], [2.188, 1.779, 0.548]], "Si": [[7.34, 0.581, 8.751], [7.201, 7.779, 5.136], [6.676, 10.069, 3.907], [5.297, 5.581, 6.594], [9.22, 3.24, 10.028], [9.488, 6.862, 2.826], [6.335, 7.584, 8.338], [8.17, 10.568, 2.07], [10.516, 5.221, 1.28], [10.938, 6.81, 9.437], [0.768, 7.504, 6.68], [9.33, 0.444, 6.603], [9.034, 0.889, 3.721], [7.284, 3.096, 7.396], [8.662, 0.962, 0.45], [8.197, 7.655, 10.403], [9.138, 8.498, 7.539], [8.753, 8.446, 1.284], [7.555, 5.228, 0.818], [0.683, 3.554, 5.959], [11.113, 5.743, 5.391], [8.48, 6.308, 6.962], [7.104, 1.509, 5.256], [1.008, 3.139, 0.215], [9.479, 2.475, 1.939], [8.881, 3.733, 4.76], [4.583, 3.969, 3.927], [6.596, 7.284, 1.003], [0.764, 4.63, 9.118], [10.364, 0.804, 8.677], [0.333, 10.109, 7.919], [6.703, 5.603, 3.64], [0.488, 7.14, 3.502], [0.587, 2.711, 3.241], [2.471, 3.373, 4.461]]}}, "structure_relaxed_by_dft": {"cubic_cell_side_angstrom": 11.21, "positions_angstrom": {"C": [[4.727, 1.206, 4.338], [3.691, 9.124, 11.024], [7.077, 3.406, 5.54], [8.978, 4.888, 11.108], [8.011, 8.67, 9.003], [3.886, 2.704, 9.995], [5.64, 3.364, 8.335], [1.282, 9.821, 3.216], [0.875, 9.029, 5.454], [8.878, 5.877, 9.938], [1.094, 1.011, 2.685], [3.301, 1.629, 10.822], [5.746, 0.381, 4.533], [0.576, 3.475, 7.793], [8.429, 3.922, 8.528], [3.07, 6.741, 10.879], [3.425, 4.066, 9.981], [4.213, 5.101, 9.353], [8.335, 6.445, 4.366], [0.538, 10.334, 5.91], [7.841, 9.518, 5.35], [8.439, 3.688, 2.902], [4.777, 8.873, 10.139], [5.961, 7.151, 2.992], [2.109, 4.464, 10.574], [0.971, 6.095, 0.877], [5.115, 2.401, 9.27], [0.946, 11.162, 3.617], [2.592, 6.929, 6.734], [1.857, 0.768, 1.484], [5.977, 4.528, 5.189], [1.895, 9.549, 1.963], [5.747, 1.141, 9.362], [6.707, 6.934, 6.802], [8.845, 1.092, 9.769], [8.8, 9.881, 6.248], [4.09, 6.487, 9.84], [2.93, 8.031, 0.283], [0.05, 2.549, 8.658], [6.855, 9.815, 8.938], [5.643, 9.956, 9.824], [3.95, 2.23, 4.184], [3.922, 0.332, 10.761], [10.964, 3.159, 9.996], [10.393, 1.105, 5.078], [2.068, 5.783, 11.204], [11.071, 3.482, 1.693], [3.698, 6.418, 6.534], [10.584, 2.657, 4.878], [1.007, 8.763, 4.109], [0.324, 0.127, 4.923], [9.183, 5.555, 5.365], [2.355, 10.653, 1.22], [11.133, 8.364, 8.03], [6.045, 8.226, 3.85], [5.118, 0.077, 10.029], [8.609, 5.303, 8.64], [3.316, 10.444, 0.197], [7.34, 4.385, 2.483], [7.714, 1.238, 7.015], [5.144, 4.669, 8.313], [2.055, 8.221, 1.394], [1.187, 7.164, 1.763], [4.984, 7.578, 9.521], [2.181, 1.773, 0.502]], "Si": [[7.322, 0.464, 8.66], [7.232, 7.777, 5.203], [6.604, 10.044, 3.939], [5.378, 5.621, 6.677], [9.11, 3.158, 10.07], [9.391, 6.898, 2.827], [6.419, 7.949, 8.329], [8.146, 10.541, 2.045], [10.444, 5.208, 1.282], [11.122, 7.209, 9.556], [0.859, 7.566, 6.588], [9.358, 0.467, 6.556], [9.038, 0.855, 3.664], [7.281, 3.039, 7.386], [8.822, 0.827, 0.421], [8.913, 7.709, 10.347], [9.249, 8.506, 7.515], [8.334, 8.298, 1.308], [7.379, 5.207, 0.877], [0.67, 3.6, 5.974], [11.122, 5.787, 5.359], [8.522, 6.293, 7.031], [7.095, 1.479, 5.239], [0.994, 3.121, 0.205], [9.464, 2.456, 1.929], [8.891, 3.75, 4.767], [4.568, 4.009, 3.962], [6.24, 7.205, 1.137], [0.622, 4.728, 9.219], [10.389, 0.843, 8.651], [0.388, 10.208, 7.811], [6.688, 5.569, 3.741], [0.383, 7.19, 3.434], [0.604, 2.75, 3.237], [2.475, 3.393, 4.524]]}}, "run_times": ["melt and quenches on learned NEPs in LAMMPS, and an anneal on PET-MAD-S 1.6, 6 runs (100 atoms): 4,876 to 5,081 s each on 4 vCPUs (AMD EPYC).", "r²SCAN+rVV10 relaxation in VASP, 4 runs (100 atoms): 535 to 723 s each on 16 vCPUs (AMD EPYC, Intel Xeon).", "r²SCAN response to a field in VASP (100 atoms): 1,869 s on 16 vCPUs (AMD EPYC).", "a step, with no result: 6,969 s on 16 vCPUs (AMD EPYC).", "r²SCAN+rVV10 force constants in VASP (100 atoms): 414 s on 16 vCPUs (Intel Xeon).", "r²SCAN+rVV10 elastic constants in VASP, 4 runs (100 atoms): 551 to 1,335 s each on 16 vCPUs (AMD EPYC, Intel Xeon).", "HSE06 levels in VASP, 2 runs (100 atoms): 83 to 173 s each on 16 vCPUs (AMD EPYC, Intel Xeon).", "r²SCAN optical spectrum in VASP, 2 runs (100 atoms): 510 to 551 s each on 16 vCPUs (AMD EPYC).", "r²SCAN response to a field in VASP, with no result: 69 s on 16 vCPUs (AMD EPYC)."]}